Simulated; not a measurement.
{"formula": "C16H30Al2N2O2", "space_group": "P-1", "property": "effective masses", "method": {"name": "r²SCAN+rVV10 without spin–orbit coupling or phonons, as the bare bands' conductivity masses, averaged over each edge's carriers at 300 K", "program": "The DFT code and BoltzTraP2 26.3.1"}, "notes": ["A carrier's mass is the harmonic mean over directions.", "The distance to the next band is the least at one k-point, among the states within 0.1 eV of the edge.", "Coordinates of k are in the reciprocal axes of the conventional cell.", "The remaining notes are on the crystal's structure and ground state.", "In a crystal of molecules, the gap in r²SCAN+rVV10 was typically 35 to 45% narrower than by G₀W₀ in our tests."], "structure": {"cell": {"a": 5.637, "b": 8.348, "c": 10.632, "alpha": 67.82, "beta": 80.47, "gamma": 72.55}, "sites": [["N", "2i", 0.128, 0.4364, 0.1698], ["H", "2i", -0.0118, 0.1151, 0.2451], ["H", "2i", 0.09, 0.1664, 0.6599], ["H", "2i", 0.1631, 0.6163, 0.9], ["H", "2i", 0.1682, 0.3725, 0.6007], ["H", "2i", 0.1693, 0.9065, 0.9766], ["H", "2i", 0.1344, 0.6828, 0.5829], ["H", "2i", 0.1947, 0.392, 0.9235], ["H", "2i", 0.1838, 0.1438, 0.0961], ["H", "2i", 0.2176, 0.8907, 0.5075], ["H", "2i", 0.281, 0.2059, 0.754], ["H", "2i", 0.3053, -0.0082, 0.2526], ["H", "2i", 0.3652, 0.7068, 0.4501], ["H", "2i", 0.4219, 0.7233, 0.974], ["H", "2i", 0.4327, 0.8576, 0.0651], ["H", "2i", 0.4817, 0.9292, 0.6349], ["Al", "2i", 0.1786, 0.6327, 0.206], ["C", "2i", 0.0591, 0.5154, 0.9272], ["C", "2i", 0.1177, 0.269, 0.6925], ["C", "2i", 0.1782, 0.121, 0.2043], ["C", "2i", 0.2447, 0.2667, 0.2296], ["C", "2i", 0.3096, 0.7959, 0.0396], ["C", "2i", 0.2878, 0.7456, 0.5389], ["C", "2i", 0.4318, 0.2128, 0.3225], ["C", "2i", 0.485, 0.6739, 0.6384], ["O", "2i", 0.4305, 0.4989, 0.3171]], "relaxed_in": "r²SCAN+rVV10", "starting_structure": "a measured one from the Crystallography Open Database"}, "values": {"electron_mass_mₑ": 3.2, "electron_masses_by_direction_mₑ": {"at 27° from [101]": 1.4, "at 8° from [10−1]": 5.5, "at 2° from the normal to the ac plane": 24}, "electron_density_of_states_mass_mₑ": 3.8, "effective_density_of_conduction_states_at_300_K_per_cm3": 1.9e+20, "conduction_bottom_at": "zone-boundary point k = (0.5, 0, 0)", "distance_to_the_next_conduction_band_eV": 0.13, "hole_mass_mₑ": 5.0, "hole_masses_by_direction_mₑ": {"at 16° from c": 3.0, "at 34° from [1−10]": 5.5, "at 13° from [110]": 12}, "hole_density_of_states_mass_mₑ": 4.6, "effective_density_of_valence_states_at_300_K_per_cm3": 2.5e+20, "valence_top_at": "zone-boundary point k = (0, 0.5, 0)", "distance_to_the_next_valence_band_eV": 0.16}, "ground_state": {"method": "r²SCAN+rVV10", "program": "dft", "energy_above_hull_meV_per_atom": 193, "magnetic_order": "none"}, "notes_on_the_results": {"notes": ["The remaining notes are on the crystal's structure and ground state.", "Its volume ends 7% smaller than in the measured structure from which it began. The calculation leaves out thermal and zero-point expansion."], "on_the_method": {"known_error": "We have no test on crystals of molecules or on bands as narrow as its electrons' and holes', whose masses depend strongly on the functional, and whose real carriers often hop as small polarons."}}, "run_times": {"this_property": ["r²SCAN+rVV10 single point with band energies, 5 runs (52 atoms, 24 k-points): from 17 s (bands at 71 k-points) to 29 s (bands at 320 k-points) on 16 vCPUs (AMD EPYC), summing to 1.9 min.", "BoltzTraP2, band interpolation and Boltzmann transport (52 atoms, 4 bands, 405 irreducible k-points): 4 s on 4 vCPUs (Intel Xeon).", "Together these used 30 vCPU-minutes."]}}